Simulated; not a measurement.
{"title": "Selective deposition: a molecule's loss from a full layer of nPrCOOH [butanoic acid] on methylated amorphous SiO₂ (a model of SiOCH), with 2.8 Si–CH₃ and 1.4 OH per nm², by heat", "notation": "A star marks what is bound to the surface. Where an atom or a bond is called the face's, it may be the layer's.", "scope": "Only a few sorts of loss were searched, and “the by-product” is whatever leaves the layer. The molecule's going back as it came isn't among them. A step that takes a proton of the face's was tried only for a molecule with one nearby. No other isomer of what leaves was searched.", "series": [{"series": "Selective deposition: a molecule's loss from a layer of nPrCOOH [butanoic acid] on each surface, by heat", "what_changes": "the surface"}, {"series": "Selective deposition: a molecule's loss from a layer of each inhibitor on methylated amorphous SiO₂ (a model of SiOCH), with 2.8 Si–CH₃ and 1.4 OH per nm², by heat", "what_changes": "the inhibitor"}], "method": {"slab": "The slab was cut from a glass that the learned potential PET-MAD-S 1.6 quenched from the melt, and that r²SCAN+rVV10 relaxed to zero stress. Its lower part is held, and the cut bonds there are capped with H or OH. That potential chose which silanols to condense, and CH₃ then took the place of four of the six OH that were left. One OH lies in the open, and the other is sheltered, on a Si that also bears a CH₃. r²SCAN+rVV10 relaxed that, and found none of a learned potential's annealed forms lower. It carries a layer of C₄H₇O₂ from nPrCOOH, held by O–Si bonds, in place of some of the face's OH (nPrCOOH + OH* → C₄H₇O₂* + H₂O), with 1 in the cell, or 0.7 per nm². Learned potentials proposed that packing, and it's full by our own criterion. For each sort of loss up to three molecules were tried, from the half that the potential finds better held (or the nearest pairs, for a disulfide), and the easiest is given. A weaker one may go sooner, and the last ones later. For this record DFT relaxed all but the 34 held atoms of the slab's 120 (Si₂₉C₈H₂₆O₅₇), in a periodic cell of 12.05 by 12.04 Å at 91° (1.45 nm²) that is 27.5 Å high.", "dft": "Plane-wave PAW DFT, with a cutoff of 540 eV (around which the plane waves fade out), the Γ point alone, Gaussian smearing of 0.01 eV and a dipole correction. Each gas is one molecule in a box, at the same cutoff. Structures were converged on r²SCAN+rVV10's own forces, to 0.03 eV/Å unless a doubt says otherwise, by our optimiser, in which a learned potential only chooses the next point. Each energy is then a single point with a search for lower electronic states, magnetic ones included. The values in HSE06-D3(BJ), optB88-vdW, rev-vdW-DF2 and ωB97M-V are such single points on r²SCAN+rVV10's structures, and not those methods' own minima or saddles.", "search_for_reactions": "The sorts of reaction were chosen by rule, from the molecule's groups and the face's sites. Each was searched with the potential PET-MAD (PET-MAD-S 1.6, learned from r²SCAN without spin), with D3(BJ) added, from many conformers at a few sites of each kind, by climbing from half-made bonds and by driving them. DFT followed the likeliest paths of the likeliest sorts, going by their tops and by how firmly their products are held. A product is its own path's, and a lower one may lie at another site. No barrier was searched for between the layer and a path's own start. A lower path, or another reaction altogether, may exist.", "warnings": "The optimiser's points go through the program's interface for dynamics, which can warn of a trajectory's energy whenever the search jumps to an unrelated structure. A real change of electronic state at a given structure shows against its single point, and is then listed as a doubt.", "states": "All of these are r²SCAN+rVV10's, unless a key names another method. An atom's number is its place in the cell, and a bonded neighbour is any atom within about 1.3 times the sum of the covalent radii, which at a saddle can be a mere contact. Energies count from the surface before the step, with any arriving gas far away. An imaginary wavenumber is from DFT's curvature along a direction that the optimiser's model gave, so its size is a lower limit. A slab's gap and edges are those of the whole thin slab at its k-points, surface states and underside included, so they aren't the material's own. Where a molecule has no bound empty level, its LUMO is a state of its box. The dipole is the whole cell's, and is positive where its positive end is on top. Positions are those of the molecule and the atoms that hold it, with the vacuum along +z."}, "known_errors": ["This method's transition states missed our check against measurements: r²SCAN+rVV10 put 18 of 19, mostly of small molecules on silicon and metals, lower against the gas than experiments do, and was off by 0.38 eV on average (76% of their mean size, or 3.7 decades in a rate at 250 °C), and rev-vdW-DF2 by 0.30 eV (59%). A second check judged r²SCAN+rVV10's mean errors by pass marks that we fixed beforehand. Its measurements are mostly of small molecules, and its desorptions mostly of weakly bound ones, near 200 K. The 55 free-energy barriers to desorption from metals were 22% off, mostly too high, which passes, but is no better than guessing one value for all (rev-vdW-DF2 was 30% off, mostly too low, and misses). Without Au and Ag r²SCAN+rVV10's error is 32%, which would miss. The 31 on bare oxides and graphite were 18% off, which passes (rev-vdW-DF2 was 29% off, and misses). The 20 prefactors of desorption were 1.5 decades off, mostly too high, which only just passes, but is no better than guessing one value for all. The 16 free-energy barriers to a first reaction on metals were 26% off, mostly too low, which misses (rev-vdW-DF2 was 26% off, mostly too low, and misses). The 14 free-energy barriers to a layer's decomposition on metals were 51% off, mostly too high, which misses, and is no better than guessing one value for all (rev-vdW-DF2 was 50% off, and misses). The worst was four times too high, in a perfect layer that left its fragments no free site, and 3 more layers gave no value. The 10 chances that a precursor reacts at a collision were 4.2 decades off, too high in 8, which misses, and is no better than guessing one value for all (rev-vdW-DF2 was 4.0 decades off, too high in 8, and misses). About half of those references are our estimates from the dose that saturates a face, whereas the calculation is for its best site. The 12 chances that H₂ or CH₄ reacts at a collision with a metal were 1.6 decades off, too high in 12, which passes (rev-vdW-DF2 was 1.0 decades off, too high in 10, and passes). The 43 full layers' densities were 27% off, which misses. On metals the outcome was right for 42 of 43 molecules that react on heating, and 18 of 27 that leave whole, which misses. Another 5 of its slowest cases hadn't ended. No rate was checked for a precursor of Mo, Ru or Hf, on a native oxide, or for any precursor on a layer.", "Outside the rates, energies are electronic ones, extrapolated to no smearing, with no zero-point, thermal or entropy terms and no spin–orbit coupling. They hold for this slab and coverage, and the slab's size wasn't varied for this case.", "The layer is one small, perfect patch, and its neighbours' rearranging adds noise to every energy. A molecule beside a gap, a step or an earlier loss may go much sooner. One that has made further bonds to the face or to its neighbours, which this layer leaves out, may go much later.", "These are calculated steps on ideal slabs, and no forecast of whether or where a film grows, even where the methods agree. A rule that we built on such steps called 22 of 50 published cases of selective deposition rightly (44%), where always saying “no selectivity” gets 25.", "The SiOCH slab may not be in its lowest form. "], "doubts": ["This is one patch of 1.5 nm² of one glass, whose sites differ from each other and from other patches'. It has strained small rings, and hollows about 5 Å deep. Its methyls are all on top, where a real low-k film also has them inside, and often pores."], "reactions": [{"sort": "leaving with a proton of the face's", "equation": "C₄H₇O₂* + H* → nPrCOOH", "reacting_bonds": {"where_the_path's_search_began": "with the proton of an OH bonded to one Si, for the first molecule that was tried", "bonds_to_form": ["H107–O112", "O106–Si71"], "bonds_to_break": ["O106–H107", "O112–Si71"]}, "outcome": "One saddle was found on the path. After that the atoms had to be dragged into the product's bonding, and fell out of it when they were let go, so the path's end is no minimum. The path's end lies 2.76 eV above the saddle.", "doubts": ["Some of these results are doubtful; see the notes after them."], "notes": ["Where two minima follow each other on the path, the saddle between them wasn't located. They can differ in conformation or in bonding."], "states": [{"state": "the path's start", "is": "a minimum", "energy_eV": 0.14, "lengths_Å": {"H107–O112": 4.1, "O106–Si71": 3.75, "O106–H107": 0.97, "O112–Si71": 1.65}}, {"state": "the saddle", "is": "a saddle", "energy_eV": 0.63, "lengths_Å": {"H107–O112": 4.44, "O106–Si71": 3.84, "O106–H107": 0.97, "O112–Si71": 1.94}, "angles_deg": {"O106–H107–O112": 91, "Si71–O112–H107": 51, "H107–O106–Si71": 64, "O112–Si71–O106": 98}, "imaginary_wavenumber_per_cm": 110, "bonded_neighbours_Å": {"Si71": "O78 1.64, O65 1.64, O66 1.64, O113 1.86, O112 1.94, C111 2.29", "O106": "H107 0.97, Si72 1.64", "H107": "O106 0.97", "O112": "C111 1.27, Si71 1.94"}, "bader_charges_e": {"Si71": 3.34, "O106": -1.46, "H107": 0.62, "O112": -1.32}, "gap_eV": {"r²SCAN+rVV10": 5.68, "HSE06-D3(BJ)": 6.95}, "dipole_e_Å": 0.3, "other_bonds_since_the_reactants": "Si71–O113 formed"}, {"state": "intermediate 1", "is": "a minimum", "energy_eV": 0.07, "lengths_Å": {"H107–O112": 5.38, "O106–Si71": 3.74, "O106–H107": 0.97, "O112–Si71": 2.87}, "other_bonds_since_the_reactants": "Si71–O113 formed"}, {"state": "the path's end", "is": "no minimum, but the point to which the atoms were dragged", "energy_eV": 3.38, "lengths_Å": {"H107–O112": 0.98, "O106–Si71": 2.28, "O106–H107": 2.03, "O112–Si71": 3.33}, "other_bonds_since_the_reactants": "Si71–O113 and Si74–O106 formed"}, {"state": "the leaving gas", "is": "a molecule of C₄H₈O₂", "lengths_Å": {"H107–O112": 0.97}, "bonded_neighbours_Å": {"H107": "O112 0.97", "O112": "H107 0.97, C111 1.36"}, "bader_charges_e": {"H107": 0.59, "O112": -1.15}, "homo_lumo_gap_eV": {"r²SCAN+rVV10": 6.07, "HSE06-D3(BJ)": 7.19}}], "notes_on_the_results": {"doubts": ["The surface after the step isn't the equation's product, since O106–Si71 parted again as it relaxed."]}}], "rates": {"about": "Rates are by transition-state theory, from each named method's energies on r²SCAN+rVV10's structures, with a value for each temperature. The spread is the range of the methods' logarithms. rev-vdW-DF2 and optB88-vdW are close kin, so their agreement shows little. Gases are ideal, with their translation, rigid rotation, symmetry number and spin. Every site is taken to cover 0.2 nm², to match the calculated one, to ignore its neighbours and to trap each molecule that strikes it while it's empty. Desorption follows from that by detailed balance. “At once” marks a constant over kT/h, about 10¹³ s⁻¹, where this theory fails and no spread is given. A reaction's rate is how fast an unreacted site is converted for good, if that were its only reaction. A layer's group that leaves as a molecule counts as lost only once it's in the gas. Tunnelling, other conformers and a weakly bound molecule's free gliding are left out, so the spread isn't the whole error. These are single steps on an ideal face, and not rates of growth.", "celsius": [150, 250, 350, 450], "reactions": [{"equation": "C₄H₇O₂* + H* → nPrCOOH", "note": "No path was found, so it has no rate."}]}, "run_times": ["r²SCAN+rVV10 relaxation, with the learned potential PET-MAD choosing the steps, 2 runs (106 to 120 atoms): 108 to 132 s each on 16 vCPUs (AMD EPYC, Intel Xeon).", "r²SCAN+rVV10 single point, with a search for lower electronic states, 6 runs (106 to 120 atoms): 69 to 225 s each on 16 vCPUs (AMD EPYC, Intel Xeon).", "search for the step's paths with the learned potential PET-MAD and D3(BJ) (120 atoms): 8,029 s on 32 vCPUs (AMD EPYC).", "r²SCAN+rVV10 search for saddles and their ends in the DFT code, with the learned potential PET-MAD choosing the steps (120 atoms): 1,653 s on 16 vCPUs (AMD EPYC).", "r²SCAN+rVV10 relaxation of a molecule in the DFT code, with the learned potential PET-MAD choosing the steps (14 atoms): 47 s on 8 vCPUs (Intel Xeon).", "r²SCAN+rVV10 single point of a molecule in the DFT code, with a search for lower electronic states (14 atoms): 47 s on 8 vCPUs (Intel Xeon).", "search for the lowest product with the learned potential PET-MAD and D3(BJ) (120 atoms): 311 s on 32 vCPUs (AMD EPYC).", "rev-vdW-DF2 single point of a molecule in the DFT code, with a search for lower electronic states (14 atoms): 18 s on 8 vCPUs (AMD EPYC).", "optB88-vdW single point of a molecule in the DFT code, with a search for lower electronic states (14 atoms): 19 s on 8 vCPUs (AMD EPYC).", "HSE06-D3(BJ) single point of a molecule in the DFT code, with a search for lower electronic states (14 atoms): 26 s on 8 vCPUs (AMD EPYC).", "ωB97M-V single point of a molecule in the DFT code, with a search for lower electronic states (14 atoms): 58 s on 8 vCPUs (AMD EPYC).", "rev-vdW-DF2 single point, with a search for lower electronic states (120 atoms): 30 s on 16 vCPUs (AMD EPYC).", "optB88-vdW single point, with a search for lower electronic states (120 atoms): 60 s on 16 vCPUs (Intel Xeon).", "HSE06-D3(BJ) single point, with a search for lower electronic states (120 atoms): 164 s on 16 vCPUs (AMD EPYC).", "ωB97M-V single point, with a search for lower electronic states (120 atoms): 1,165 s on 16 vCPUs (Intel Xeon).", "rev-vdW-DF2 single points on 2 structures in the DFT code, with a search for lower electronic states (120 atoms): 69 s on 16 vCPUs (AMD EPYC).", "optB88-vdW single points on 2 structures in the DFT code, with a search for lower electronic states (120 atoms): 170 s on 16 vCPUs (Intel Xeon).", "HSE06-D3(BJ) single points on 2 structures in the DFT code, with a search for lower electronic states (120 atoms): 587 s on 16 vCPUs (AMD EPYC).", "ωB97M-V single points on 2 structures in the DFT code, with a search for lower electronic states (120 atoms): 808 s on 16 vCPUs (AMD EPYC).", "r²SCAN+rVV10 force constants by finite differences in the DFT code, 4 runs (120 atoms): 437 to 563 s each on 16 vCPUs (AMD EPYC)."]}